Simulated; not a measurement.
{"formula": "Sc6As2S", "space_group": "C2/m", "property": "plasma frequency and Fermi velocity", "method": {"name": "r²SCAN", "program": "The DFT code and BoltzTraP2 26.3.1", "known_error": "In our tests on 28 metals, its plasma frequencies missed the measured ones by 13% in the median and were mostly too high, most of all in the magnets Fe and FeSn, at 1.7 and 2.6 times the measured."}, "notes": ["BoltzTraP2 interpolated the bands from 409 irreducible k-points. The sums over the Fermi surface are at 300 K, without spin–orbit coupling. The plasma frequency is Drude's, unscreened. All electrons are taken to have one mean free path λ, which isn't calculated. Correlations that make electrons heavier are left out.", "These are the figures of the magnetic order that is given, and can change much with that order."], "caution": "The crystal's structure or ground state is in some doubt; see the notes after the results.", "structure": {"cell": {"a": 11.254, "b": 3.751, "c": 8.665, "beta": 90.43}, "sites": [["Sc", "4i", 0.0657, 0, 0.2757], ["Sc", "4i", 0.3574, 0, 0.0586], ["Sc", "4i", 0.3571, 0, 0.4474], ["As", "4i", 0.2516, 0, 0.7507], ["S", "2a", 0, 0, 0]], "relaxed_in": "r²SCAN", "starting_structure": "a calculated one from the Alexandria database"}, "values": {"plasma_frequency_eV": 1.76, "rms_fermi_velocity_1e5_m_per_s": 2.03, "resistivity_times_mean_free_path_1e-16_ohm_m2": 34.2, "lowest_plasma_frequency_eV": 1.14, "highest_plasma_frequency_eV": 2.38, "resistivity_times_mean_free_path_along_best_axis_1e-16_ohm_m2": 18.8, "resistivity_times_mean_free_path_along_worst_axis_1e-16_ohm_m2": 75.1}, "ground_state": {"method": "r²SCAN", "program": "dft", "energy_above_hull_meV_per_atom": 3, "magnetic_order": "antiferromagnetic", "kind_of_order_is_decided_in_this_method": false}, "notes_on_the_results": {"notes": ["The plasma frequency is 2.38 eV along b, 1.52 at 23° from c and 1.14 at 14° from [101], with a root mean square of 1.76. On their own k-mesh, these sums have 0.59 states per eV and atom at the Fermi level.", "The resistivity times λ is 18.8 × 10⁻¹⁶ Ω m² along b, 47.3 at 19° from c and 75.1 at 19° from the normal to the bc plane, with a harmonic mean of 34.2.", "The remaining notes are on the crystal's structure and ground state.", "The magnetic order is undecided, since the lowest states are too close to rank with confidence. DFT often gives a metal weak moments that the real one lacks, so this one's may not be real."]}, "run_times": {"this_property": ["r²SCAN single point with band energies, 5 runs (18 atoms, 288 k-points, spin-polarised): from 62 s (bands at 59 k-points) to 2.0 min (bands at 409 k-points) on 16 vCPUs (AMD EPYC), summing to 7.7 min.", "BoltzTraP2, band interpolation and Boltzmann transport, 3 runs (18 atoms, 20 bands): from 4 s (160 irreducible k-points) to 6 s (59 irreducible k-points) on 4 vCPUs (AMD EPYC), summing to 15 s.", "Together these used 2.1 vCPU-hours."]}}